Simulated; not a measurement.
{"formula": "CuHTe", "space_group": "P-1", "property": "Bader charges", "method": {"name": "r²SCAN+rVV10, with Bader's analysis of the density", "program": "our DFT code", "known_error": "In our tests on over 100 crystals, our DFT code's and VASP's mean charges of an element differed by 0.01 e in the median, and by about 0.3 e at most, in perchlorates, where our DFT code's match a calculation with all the electrons."}, "notes": ["A Bader charge is not an oxidation state: in a salt it's usually smaller, and in an alloy it also counts how the atoms share the space.", "Our own script averages the atoms' charges, and gives any maximum of the density on a bond between two like atoms of a non-metal or metalloid to those atoms.", "Electrons between the atoms, as in an electride, count as an atom's unless the density has a maximum there.", "The values leave out spin–orbit coupling."], "structure": {"cell": {"a": 3.202, "b": 3.99, "c": 9.199, "alpha": 102.53, "beta": 99.82, "gamma": 90.04}, "sites": [["Cu", "2i", 0.2358, 0.235, 0.4705], ["H", "2i", 0.434, 0.9896, 0.0286], ["Te", "2i", 0.1434, 0.6415, 0.2839]], "relaxed_in": "r²SCAN+rVV10", "starting_structure": "a calculated one from the Open Quantum Materials Database"}, "values": {"mean_charges_e": {"Cu": 0.17, "H": -0.02, "Te": -0.15}, "mean_basin_volumes_Å3": {"Cu": 13.0, "H": 9.0, "Te": 34.5}}, "ground_state": {"method": "r²SCAN+rVV10", "program": "our DFT code", "energy_above_hull_meV_per_atom": 18, "magnetic_order": "none"}, "run_times": {"this_property": ["Our DFT code, r²SCAN+rVV10 single point with Bader charges (6 atoms, 880 k-points): 14 s on 16 vCPUs (AMD EPYC)."]}}